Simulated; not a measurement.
{"formula": "Ca2MgPtO6", "space_group": "P2_1/c", "property": "plasma frequency and Fermi velocity", "method": {"name": "r²SCAN", "program": "The DFT code and BoltzTraP2 26.3.1", "known_error": "In our tests on 28 metals, its plasma frequencies missed the measured ones by 13% in the median and were mostly too high, most of all in the magnets Fe and FeSn, at 1.7 and 2.6 times the measured."}, "notes": ["BoltzTraP2 interpolated the bands from 248 irreducible k-points. The sums over the Fermi surface are at 300 K, without spin–orbit coupling. The plasma frequency is Drude's, unscreened. All electrons are taken to have one mean free path λ, which isn't calculated. Correlations that make electrons heavier are left out.", "These are the figures of the magnetic order that is given, and can change much with that order.", "The remaining notes are on the crystal's structure and ground state.", "Without a U, r²SCAN can turn an insulating oxide or halide with moments into a metal.", "The magnetic orders were compared without spin–orbit coupling, which is strong on Pt, and can change which is lowest.", "r²SCAN can give a metal moments that are too large, or that the real one lacks, and can choose the wrong order."], "caution": "The crystal's structure or ground state is in some doubt; see the notes after the results.", "values": {"plasma_frequency_eV": 1.5, "rms_fermi_velocity_1e5_m_per_s": 1.69, "resistivity_times_mean_free_path_1e-16_ohm_m2": 40.1, "lowest_plasma_frequency_eV": 1.44, "highest_plasma_frequency_eV": 1.58, "resistivity_times_mean_free_path_along_best_axis_1e-16_ohm_m2": 36.9, "resistivity_times_mean_free_path_along_worst_axis_1e-16_ohm_m2": 42.2, "spin_polarisation_of_current_percent": -99}, "structure": {"cell": {"a": 5.389, "b": 5.566, "c": 9.383, "beta": 125.02}, "sites": [["Ca", "4e", 0.262, 0.0571, 0.7483], ["Mg", "2a", 0, 0, 0], ["Pt", "2d", 0.5, 0, 0.5], ["O", "4e", 0.1639, 0.027, 0.2559], ["O", "4e", 0.2531, 0.6964, 0.0462], ["O", "4e", 0.3576, 0.2105, 0.0497]], "relaxed_in": "r²SCAN", "starting_structure": "a calculated one from the Alexandria database"}, "ground_state": {"method": "r²SCAN", "program": "dft", "energy_above_hull_meV_per_atom": 51, "magnetic_order": "ferromagnetic"}, "notes_on_the_results": {"notes": ["The plasma frequency is 1.58 eV along b, 1.49 at 14° from the normal to the ab plane and 1.44 at 14° from a, with a root mean square of 1.50.", "The resistivity times λ is 36.9 × 10⁻¹⁶ Ω m² along b, 41.8 at 11° from a and 42.2 at 11° from the normal to the ab plane, with a harmonic mean of 40.1.", "The mean plasma frequency is 0.13 eV for the majority spin and 1.50 eV for the minority spin, which add in squares. In these sums the two spins have 0.01 and 0.34 states per eV and atom, with root-mean-square velocities of 0.80 and 1.71 × 10⁵ m/s. With one relaxation time, the current's spin polarisation is 99%, in favour of the minority spin.", "The remaining notes are on the crystal's structure and ground state.", "By the formula's charges, its Pt has four 5d electrons, and in an octahedron spin–orbit coupling usually leaves such an ion with no moment (J = 0). So the real crystal may well have no moments on Pt, and no order of them. In our tests K₂OsBr₆ and Ba₂YIrO₆ kept their moments even with the coupling, though both are really non-magnetic (Warzanowski et al., doi:10.1103/PhysRevB.108.125120, 2023; and Hammerath et al., arXiv:1707.06027, 2017).", "Spin–orbit coupling takes the ground state's largest spin moment from 0.57 to 0.39 μB."]}, "run_times": {"this_property": ["r²SCAN single point with band energies, 3 runs (20 atoms, 480 k-points, spin-polarised): from 54 s (bands at 96 k-points) to 90 s (bands at 320 k-points) on 16 vCPUs (AMD EPYC), summing to 3.8 min.", "BoltzTraP2, band interpolation and Boltzmann transport, 2 runs (20 atoms, 10 bands): 4 s (96 irreducible k-points) and 4 s (248 irreducible k-points) on 4 vCPUs (AMD EPYC).", "Together these used 62 vCPU-minutes."]}}